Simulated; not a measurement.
{"formula": "K2Li2HfS4", "space_group": "C2/m", "property": "electric field gradients and quadrupole couplings", "method": {"name": "r²SCAN", "program": "dft", "known_error": "In our tests on 74 crystals, 83 quadrupole couplings of various elements lay typically 10% from the measured ones, and within 25% four times in five, though small ones can be far off."}, "notes": ["The gradients are for atoms at rest. Vzz is the tensor's principal value of largest size. A coupling is the size of eQVzz/h, for the isotope's tabulated quadrupole moment Q (Stone, IAEA, INDC(NDS)-0833, 2021). A site's number counts its element's sites in the structure's order.", "Spin–orbit coupling is left out, which can move the gradients at and beside Hf. In our tests it moved some heavy elements' by next to nothing, and Bi's in Bi₂Se₃ by over half.", "The remaining notes are on the crystal's structure and ground state.", "The gap in r²SCAN is typically 20 to 30% too narrow, by our tests."], "caution": "Some of these results are doubtful; see the notes after them.", "values": {"sites": {"K": {"Vzz_1e21_V_per_m2": -1.26, "asymmetry": 0.14, "isotope": "39K", "quadrupole_coupling_size_MHz": 1.84, "highest_NQR_line_MHz": 0.923}, "Li": {"Vzz_1e21_V_per_m2": -0.035, "asymmetry": 0.77, "Vzz_axis": "along b", "isotope": "7Li", "quadrupole_coupling_size_MHz": 0.034, "highest_NQR_line_MHz": 0.019}, "Hf": {"Vzz_1e21_V_per_m2": -11.5, "asymmetry": 0.61, "isotope": "177Hf", "quadrupole_coupling_size_MHz": 937, "highest_NQR_line_MHz": 193}, "S1": {"Vzz_1e21_V_per_m2": -2.71, "asymmetry": 0.74, "isotope": "33S", "quadrupole_coupling_size_MHz": 4.54, "highest_NQR_line_MHz": 2.47}, "S2": {"Vzz_1e21_V_per_m2": -3.59, "asymmetry": 0.85, "isotope": "33S", "quadrupole_coupling_size_MHz": 6.02, "highest_NQR_line_MHz": 3.35}}}, "structure": {"cell": {"a": 14.331, "b": 3.862, "c": 7.394, "beta": 110.15}, "sites": [["K", "4i", 0.1378, 0, 0.5599], ["Li", "4i", 0.319, 0, 0.0161], ["Hf", "2a", 0, 0, 0], ["S", "4i", 0.189, 0, 0.1679], ["S", "4i", 0.4855, 0, 0.2253]], "relaxed_in": "r²SCAN", "starting_structure": "a calculated one from the Alexandria database"}, "ground_state": {"method": "r²SCAN", "program": "dft", "energy_above_hull_meV_per_atom": 0, "magnetic_order": "none"}, "notes_on_the_results": {"notes": ["Where the asymmetry is near 1, Vzz's sign and axis say little."]}, "run_times": {"this_property": ["r²SCAN single point with electric field gradients (9 atoms, 200 k-points): 20 s on 4 vCPUs (Intel Xeon)."]}}